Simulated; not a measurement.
{"formula": "KPdPuS3", "space_group": "Cmcm", "property": "refractive index and optical absorption", "method": {"name": "r²SCAN by independent particles, moved to HSE06's gap, without excitons, local fields, phonons or spin–orbit coupling", "program": "dft", "known_error": "We have no test on magnets, and in our tests on 54 other crystals with direct gaps over 1.2 eV, it missed the refractive index measured below the gap by 3% on average."}, "notes": ["Spin–orbit coupling, which is left out, splits a partly filled f shell, and may change the gap and this spectrum markedly.", "The onsets share the error of HSE06's gap. We have no test on such magnets, and in our tests on four magnetic dioxides of actinides HSE06 missed the measured gap by 0.3 eV on average.", "The remaining notes are on the crystal's structure and ground state.", "A partly filled 5f shell has several states in r²SCAN, and a calculation can end in one that is up to 0.1 eV per atom above the lowest, with another gap and another ranking of the magnetic orders.", "r²SCAN puts the filled 5f levels of plutonium too high and the empty ones too low, so the real gap may be much wider than r²SCAN's.", "r²SCAN can choose the wrong magnetic order, or give one to a crystal that really has none."], "caution": "Some of these results are doubtful; see the notes after them.", "structure": {"cell": {"a": 4.095, "b": 13.646, "c": 10.371}, "sites": [["K", "4c", 0, 0.2623, 0.25], ["Pd", "4c", 0, 0.5476, 0.25], ["Pu", "4a", 0, 0, 0], ["S", "4c", 0, 0.9484, 0.25], ["S", "8f", 0, 0.3746, 0.5435]], "relaxed_in": "r²SCAN", "starting_structure": "a calculated one from the Alexandria database"}, "values": {"refractive_index_at_long_wavelengths": 3.03, "electronic_permittivity": 9.16, "refractive_index_at_589_nm": 2.64, "refractive_index_at_589_nm_by_polarisation": {"along a": 2.71, "along b": 2.51, "along c": 2.89}, "birefringence_at_long_wavelengths": 1.074, "birefringence_at_589_nm": 0.388, "abbe_number": null, "onset_of_direct_absorption_at_1_per_μm_eV": 1.42, "onset_above_band_gap_eV": 0.76, "onset_of_direct_absorption_at_10_per_μm_eV": 1.55, "direct_absorption_at_589_nm_per_μm": 31, "efficiency_of_an_ideal_solar_cell_0.5_μm_thick_by_direct_absorption_percent": 11.2}, "ground_state": {"method": "r²SCAN", "program": "dft", "energy_above_hull_meV_per_atom": 80, "magnetic_order": "antiferromagnetic"}, "notes_on_the_results": {"notes": ["Every transition is moved up by 0.91 eV, which makes the least direct gap 1.19 eV, as in HSE06. The band gap in HSE06 is 0.67 eV, and without phonons nothing is absorbed between the two.", "The transition across r²SCAN's least direct gap is forbidden or nearly so: its Kane energy 2|p|²/m is under 0.01 eV. The first transition at that point whose mean Kane energy is 1 eV or more lies 2.74 eV higher.", "Some polarisation reaches 1 per μm at 1.40 eV, and at 1.50 eV all of them do, a spread of 0.10 eV. By axis, it is first reached at 1.40 eV along a, 1.46 eV along b and 1.50 eV along c.", "Up to 8 eV, the mean ε₂, smoothed by 0.1 eV, has peaks of 13 at 1.7 eV, 4.4 at 3.6 eV, 4.9 at 4.8 eV and 5.4 at 6.1 eV.", "Light of 589 nm lies above the direct gap, so the index there is the real part of a complex one, which we haven't tested and which can change fast with the wavelength. The mean index doesn't rise from 656 nm to 486, where it is 3.21 and 2.18, so it has no Abbe number.", "Sunlight (AM1.5G) offers 61.1 mA/cm² above the band gap of 0.67 eV, of which a film 500 nm thick on a mirror, with no reflection at its front, absorbs 32.5 by direct transitions. With only the radiative loss of a perfect absorber with that gap, a film's efficiency would be 11.2%. With so indirect a gap a real film also absorbs with a phonon's help, as silicon does, and could be far more efficient. That is as uncertain as the absorption near the edge.", "The shift exceeds the gap that it corrects, so the strength of the absorption near the edge is uncertain. Where that absorption is strong, the index is uncertain too, even at long wavelengths. In a magnet one shift for all transitions is crude, and those within an ion's own shell, which colour many such crystals, are missing. With Pu, spin–orbit coupling could lower the edge by anything from almost nothing to about 1.2 eV, and no value from this spectrum is corrected for that. If p, d or f levels of Pu form a band edge, spin–orbit coupling mixes them, which can brighten a weak or forbidden transition, though not one that parity forbids, and can shrink the spread between polarisations. r²SCAN misplaces the f levels of Pu, so the transitions from or to them are unreliable.", "HSE06 can hold up moments and open a false gap in a compound of a 4d or 5d metal that is really a metal, as many ruthenates and molybdates are.", "The remaining notes are on the crystal's structure and ground state.", "The ground state's moments on plutonium are the spins alone, without the orbital moments that spin–orbit coupling brings. The real moments on plutonium, and their order, may be quite different, or they may vanish."]}, "run_times": {"this_property": ["HSE06 single point with band energies, 2 runs (24 atoms, 12 k-points, bands at 4 k-points, spin-polarised): 9.6 to 13 min each on 32 vCPUs (Intel Xeon).", "PBEsol+U single point, 2 runs (24 atoms, 6 k-points, spin-polarised): 26 to 45 s each on 4 vCPUs (Intel Xeon).", "PBEsol+U search for the lowest filling of the orbitals (24 atoms, 6 k-points, spin-polarised, light settings): 2.9 min on 4 vCPUs (Intel Xeon).", "r²SCAN single point with independent-particle optics, 2 runs (24 atoms, 144 k-points, spin-polarised): 2.4 min (1 k-point for the optics, 98 empty bands) and 82 min (174 empty bands, k·p interpolation between the k-points) on 16 vCPUs (Intel Xeon).", "Together these used 35 vCPU-hours."]}}